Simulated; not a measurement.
{"material": "Gd₃Si₅ on AlN(000-1)", "family": "contacts to nitride semiconductors", "design": {"semiconductor": "AlN", "face": "(000-1)", "contact": "Gd3Si5"}, "name": "Gd₃Si₅ on AlN(000-1)", "semiconductor": "AlN", "semiconductor_face": "(000-1)", "contact": "Gd3Si5", "contact_structure": "AlB₂ type with ordered vacancies", "contact_space_group": "P-62m", "spin": "none, so any magnetic order is left out", "terminating_element": null, "segregated_element": null, "method": "Periodic cells of alternating semiconductor and contact, each with two interfaces and its own orientation of the contact, which takes the strain. The learned potential PET-MAD chose each cell's endings and arrangement. Our DFT code then relaxed all but the semiconductor's middle in r²SCAN (PAW, 480 eV). A barrier joins r²SCAN's Fermi level to the bulk's HSE06 band edges through the electrostatic potential in that middle, with spin–orbit coupling in the valence edge. It is the named face's, and the interface energy is the mean of that face's and the opposite one's. The interface energy is against the bulk semiconductor and the strained contact, whose strain energy is the learned potential's, at the chemical potentials given, and against the pure element for any added atoms. A relaxation has settled once its forces are under 0.12 eV/Å and the next step promises under 0.03 eV, or once they are under 0.35 eV/Å and two steps have gained under 0.03 eV.", "check_against_measurements": {"summary": "This method failed its comparison with measurements on such contacts. Against published electron barriers of 13 contacts on GaN and AlN, it was 1.16 eV off (root mean square), though studies of n-type and p-type layers differ by more than that among themselves. Within one study, the difference between two contacts was 1.00 eV off, which is worse than the 0.42 eV of predicting none. AlGaN₂, BN, most compounds and interface energies are unchecked. That comparison came before the search was made to favour stoichiometric faces, and a rerun of most of its cases was still worse than predicting none. The calculated gaps of GaN and AlN are 3.15 and 5.61 eV, against a measured 3.43 (Liu et al., MRS Proceedings) and 6.02 (Physical Review B 82, 075208, 2010). So these values are this method's, and aren't known to be a real contact's.", "properties": {}}, "known_limit": "Where our DFT code holds a lanthanide's 4f shell in the core, it uses pslibrary's PAW files with an added f projector. That projector was set by agreement with VASP, so a repeat in VASP isn't wholly independent. This design's search didn't favour stoichiometric faces.", "notes": ["with one cell, the barrier is that of the arrangement found, and another search could give a different one", "on this polar face the barrier is rough, as the potential's slope in the semiconductor's middle is followed in a straight line to the face", "the 4f electrons of Gd are held in the core, as for a trivalent atom", "every interface is clean and at 0 K; the search lets the outer 3 to 4 Å of each crystal mix, which for a reactive metal can take up most or all of the contact, as that may be only 11 Å thick", "the search is short and can miss the lowest arrangement, and the barriers have no image lowering or band bending", "the k-mesh is shifted to leave out the zone's centre, so states at a band's very edge aren't sampled; a negative barrier means that the Fermi level lies in the band, and its size is rough", "VASP supplied the band edges' small steps from the k-mesh to the true extrema, and the spin–orbit shift", "the learned potential was given Y in place of Gd", "the search could add or remove outer atoms, so the element that meets the contact needn't be the one that usually ends this face"], "caution": "Some of these results are doubtful; see the notes after them.", "electron_barrier_eV": 2.43, "hole_barrier_eV": 3.18, "hse06_band_gap_eV": 5.61, "interface_energy_J_per_m2": 1.17, "values_are": "means over the cells", "cells_without_a_result": 0, "barrier_standard_error_eV": 0.27, "barrier_standard_error_is": "from the 0.27 eV by which such a contact's cells usually scatter", "chemical_potentials_against_the_elements_eV": {"Al": -1.63, "N": -1.63, "Gd": -0.98, "Si": -0.59}, "cells": [{"contact_face": "(10-10)", "contact_strains_percent": [6.2, -1.8], "area_angstrom2": 58.5, "formula": "Al56Gd21N62Si28", "electron_barrier_eV": 2.43, "hole_barrier_eV": 3.18, "interface_energy_J_per_m2": 1.17, "rough_electron_barrier_at_the_opposite_face_eV": 2.85, "k_mesh": [4, 4, 1], "largest_force_eV_per_angstrom": 0.06, "relaxation_settled": true, "thickest_mixed_layer_angstrom": 0.0, "contact_atoms": 49, "contact_atoms_over_3.6_angstrom_from_the_semiconductors": 35, "structure_from_the_learned_potential": {"lattice_angstrom": [[6.212, 5.38, 0.0], [-7.765, 2.69, 0.0], [-6.434, -1.172, 38.931]], "species": ["Gd", "Si", "Si", "Gd", "Si", "Si", "Gd", "Gd", "Gd", "Si", "Si", "Si", "Si", "N", "N", "N", "N", "N", "N", "Al", "Al", "Al", "Al", "Al", "Al", "Al", "N", "N", "N", "N", "N", "N", "N", "Al", "Al", "Al", "Al", "Al", "Al", "Al", "N", "N", "N", "N", "N", "N", "N", "Al", "Al", "Al", "Al", "Al", "Al", "Al", "N", "N", "N", "N", "N", "N", "N", "Al", "Al", "Al", "Al", "Al", "Al", "Al", "N", "N", "N", "N", "N", "N", "N", "Al", "Al", "Al", "Al", "Al", "Al", "Al", "N", "N", "N", "N", "N", "N", "N", "Al", "Al", "Al", "Al", "Al", "Al", "Al", "N", "N", "N", "N", "N", "N", "N", "Al", "Al", "Al", "Al", "Al", "Al", "Al", "N", "N", "N", "N", "N", "N", "N", "Al", "Al", "Al", "Al", "Al", "Al", "Al", "N", "N", "N", "N", "N", "N", "N", "Gd", "Gd", "Gd", "Gd", "Si", "Si", "Si", "Si", "Gd", "Gd", "Gd", "Gd", "Si", "Si", "Si", "Si", "Gd", "Gd", "Si", "Si", "Si", "Si", "Si", "Si", "Gd", "Gd", "Gd", "Gd", "Si", "Si", "Si", "Si", "Gd", "Gd", "Si", "Si"], "cartesian_positions_angstrom": [[4.138, 3.139, -16.014], [1.024, 4.646, -12.588], [-3.265, 4.441, -13.397], [-1.285, 6.475, -12.713], [-0.413, 1.184, -12.753], [-4.346, 2.513, -12.463], [3.426, 5.514, -11.133], [1.994, 2.49, -10.836], [-1.667, 3.244, -10.842], [0.426, 5.226, -10.408], [-0.071, 0.137, -10.171], [-4.731, 2.526, -10.118], [-2.552, 6.02, -10.171], [3.511, 3.708, -9.741], [0.276, 3.68, -9.706], [-1.358, 1.138, -9.677], [-6.256, 3.267, -9.616], [1.54, 6.264, -9.61], [-3.48, 3.509, -9.588], [3.167, 3.616, -7.846], [-1.56, 0.959, -7.796], [0.036, 3.585, -7.815], [-3.16, 3.586, -7.741], [-6.214, 3.557, -7.677], [-1.584, 6.264, -7.657], [1.564, 6.252, -7.686], [1.597, 2.688, -7.239], [-1.551, 2.739, -7.205], [-0.009, 5.374, -7.184], [3.131, 5.388, -7.19], [-0.029, 0.008, -7.16], [-3.126, 5.368, -7.142], [-4.679, 2.657, -7.116], [-4.659, 2.682, -5.23], [-3.119, 5.375, -5.247], [-1.549, 2.701, -5.285], [-0.002, 5.369, -5.26], [-0.012, 0.011, -5.247], [1.567, 2.702, -5.292], [3.121, 5.377, -5.273], [-6.214, 3.599, -4.691], [3.104, 3.592, -4.68], [-3.103, 3.583, -4.677], [-1.555, 6.278, -4.691], [-1.557, 0.911, -4.685], [0.007, 3.58, -4.696], [1.554, 6.26, -4.688], [-6.212, 3.586, -2.781], [3.106, 3.586, -2.781], [-3.106, 3.586, -2.781], [-1.553, 6.276, -2.781], [-1.553, 0.897, -2.781], [0.0, 3.586, -2.781], [1.553, 6.276, -2.781], [-4.659, 2.69, -2.193], [-3.106, 5.38, -2.193], [-1.553, 2.69, -2.193], [0.0, 5.38, -2.193], [0.0, 0.0, -2.193], [1.553, 2.69, -2.193], [3.106, 5.38, -2.193], [-4.659, 2.69, -0.294], [-3.106, 5.38, -0.294], [-1.553, 2.69, -0.294], [0.0, 5.38, -0.294], [0.0, 0.0, -0.294], [1.553, 2.69, -0.294], [3.106, 5.38, -0.294], [-6.212, 3.586, 0.294], [3.106, 3.586, 0.294], [-3.106, 3.586, 0.294], [-1.553, 6.276, 0.294], [-1.553, 0.897, 0.294], [0.0, 3.586, 0.294], [1.553, 6.276, 0.294], [-6.212, 3.586, 2.193], [3.106, 3.586, 2.193], [-3.106, 3.586, 2.193], [-1.553, 6.276, 2.193], [-1.553, 0.897, 2.193], [0.0, 3.586, 2.193], [1.553, 6.276, 2.193], [-4.659, 2.69, 2.781], [-3.106, 5.38, 2.781], [-1.553, 2.69, 2.781], [0.0, 5.38, 2.781], [0.0, 0.0, 2.781], [1.553, 2.69, 2.781], [3.106, 5.38, 2.781], [-4.655, 2.688, 4.668], [-3.107, 5.381, 4.669], [-1.556, 2.689, 4.669], [0.004, 5.38, 4.669], [0.003, 0.001, 4.667], [1.552, 2.694, 4.676], [3.106, 5.381, 4.671], [-6.207, 3.583, 5.274], [3.108, 3.589, 5.284], [-3.107, 3.588, 5.285], [-1.551, 6.275, 5.272], [-1.551, 0.893, 5.281], [-0.01, 3.588, 5.282], [1.554, 6.277, 5.29], [-1.544, 6.277, 7.148], [-6.204, 3.584, 7.152], [-0.027, 3.6, 7.162], [-1.558, 0.88, 7.164], [3.103, 3.593, 7.17], [-3.106, 3.586, 7.167], [1.568, 6.281, 7.179], [1.527, 2.694, 7.73], [-1.541, 8.063, 7.774], [-3.092, 5.382, 7.778], [0.003, 5.399, 7.788], [-1.571, 2.666, 7.79], [3.112, 5.375, 7.805], [-4.652, 2.7, 7.802], [1.45, 2.733, 9.577], [-7.711, 2.689, 9.638], [-3.092, 5.425, 9.643], [0.046, 5.438, 9.669], [-1.585, 2.58, 9.663], [-4.644, 2.694, 9.687], [3.132, 5.337, 9.714], [-0.086, 3.618, 10.242], [3.058, 3.527, 10.254], [-6.196, 3.64, 10.32], [1.6, 6.29, 10.337], [-1.511, 0.814, 10.367], [-1.543, 6.273, 10.414], [-3.107, 3.631, 10.421], [-4.958, 4.779, 11.957], [-1.39, 4.263, 11.97], [5.614, 5.171, 12.431], [1.967, 6.484, 12.611], [-1.855, 1.971, 14.116], [3.336, 4.392, 14.167], [-5.895, 3.019, 14.223], [-0.491, 5.968, 14.282], [0.741, 3.25, 14.734], [-3.133, 4.584, 14.823], [5.716, 5.213, 16.218], [1.94, 6.562, 16.229], [-5.525, 4.042, 16.386], [-1.579, 2.738, 16.365], [3.078, 3.768, 16.559], [-0.741, 5.165, 16.654], [0.638, 3.008, 18.288], [-3.199, 4.362, 18.284], [-6.051, 2.619, 18.216], [-2.029, 1.392, 18.279], [3.046, 3.569, 19.861], [-0.837, 4.994, 19.99], [-5.52, 3.944, 20.167], [-1.632, 2.694, 20.298], [1.828, 6.41, 19.951], [5.737, 5.145, 20.466], [0.784, 2.911, 22.063], [-3.456, 4.797, 22.333], [2.96, 4.765, 21.873], [-0.409, 5.803, 22.188], [-1.684, -0.705, 23.468], [-5.388, 2.547, 22.174], [1.651, 5.31, 24.375], [-0.813, 7.704, 24.45], [2.639, 2.485, 24.746], [-1.12, 4.38, 24.069]]}, "structure_relaxed_in_r2scan": {"lattice_angstrom": [[6.212, 5.38, 0.0], [-7.765, 2.69, 0.0], [-6.471, -1.045, 39.016]], "species": ["Gd", "Si", "Si", "Gd", "Si", "Si", "Gd", "Gd", "Gd", "Si", "Si", "Si", "Si", "N", "N", "N", "N", "N", "N", "Al", "Al", "Al", "Al", "Al", "Al", "Al", "N", "N", "N", "N", "N", "N", "N", "Al", "Al", "Al", "Al", "Al", "Al", "Al", "N", "N", "N", "N", "N", "N", "N", "Al", "Al", "Al", "Al", "Al", "Al", "Al", "N", "N", "N", "N", "N", "N", "N", "Al", "Al", "Al", "Al", "Al", "Al", "Al", "N", "N", "N", "N", "N", "N", "N", "Al", "Al", "Al", "Al", "Al", "Al", "Al", "N", "N", "N", "N", "N", "N", "N", "Al", "Al", "Al", "Al", "Al", "Al", "Al", "N", "N", "N", "N", "N", "N", "N", "Al", "Al", "Al", "Al", "Al", "Al", "Al", "N", "N", "N", "N", "N", "N", "N", "Al", "Al", "Al", "Al", "Al", "Al", "Al", "N", "N", "N", "N", "N", "N", "N", "Gd", "Gd", "Gd", "Gd", "Si", "Si", "Si", "Si", "Gd", "Gd", "Gd", "Gd", "Si", "Si", "Si", "Si", "Gd", "Gd", "Si", "Si", "Si", "Si", "Si", "Si", "Gd", "Gd", "Gd", "Gd", "Si", "Si", "Si", "Si", "Gd", "Gd", "Si", "Si"], "cartesian_positions_angstrom": [[3.397, 4.217, -14.429], [0.89, 4.554, -12.883], [-3.486, 4.819, -12.92], [-1.186, 6.563, -12.688], [-0.565, 1.228, -12.808], [-4.319, 2.626, -12.517], [3.382, 5.509, -11.062], [1.977, 2.516, -10.889], [-1.678, 3.239, -10.852], [0.383, 5.259, -10.548], [-0.054, 0.09, -10.165], [-4.739, 2.527, -10.156], [-2.5, 5.984, -10.078], [3.547, 3.671, -9.721], [0.291, 3.734, -9.74], [-1.319, 1.105, -9.649], [-6.253, 3.273, -9.618], [1.51, 6.259, -9.653], [-3.48, 3.457, -9.556], [3.173, 3.605, -7.845], [-1.544, 0.953, -7.795], [0.039, 3.601, -7.862], [-3.159, 3.578, -7.738], [-6.213, 3.556, -7.698], [-1.59, 6.265, -7.685], [1.556, 6.248, -7.73], [1.591, 2.691, -7.241], [-1.539, 2.74, -7.205], [-0.008, 5.376, -7.184], [3.127, 5.388, -7.196], [-0.02, 0.009, -7.14], [-3.128, 5.358, -7.116], [-4.683, 2.647, -7.115], [-4.663, 2.676, -5.24], [-3.117, 5.373, -5.245], [-1.545, 2.704, -5.295], [-0.002, 5.371, -5.275], [-0.009, 0.007, -5.25], [1.565, 2.7, -5.305], [3.115, 5.379, -5.286], [-6.214, 3.598, -4.682], [3.102, 3.592, -4.677], [-3.104, 3.577, -4.671], [-1.552, 6.275, -4.677], [-1.558, 0.91, -4.682], [0.01, 3.582, -4.69], [1.553, 6.26, -4.677], [-6.212, 3.586, -2.781], [3.106, 3.586, -2.781], [-3.106, 3.586, -2.781], [-1.553, 6.276, -2.781], [-1.553, 0.897, -2.781], [0.0, 3.586, -2.781], [1.553, 6.276, -2.781], [-4.659, 2.69, -2.193], [-3.106, 5.38, -2.193], [-1.553, 2.69, -2.193], [0.0, 5.38, -2.193], [0.0, 0.0, -2.193], [1.553, 2.69, -2.193], [3.106, 5.38, -2.193], [-4.659, 2.69, -0.294], [-3.106, 5.38, -0.294], [-1.553, 2.69, -0.294], [0.0, 5.38, -0.294], [0.0, 0.0, -0.294], [1.553, 2.69, -0.294], [3.106, 5.38, -0.294], [-6.212, 3.586, 0.294], [3.106, 3.586, 0.294], [-3.106, 3.586, 0.294], [-1.553, 6.276, 0.294], [-1.553, 0.897, 0.294], [0.0, 3.586, 0.294], [1.553, 6.276, 0.294], [-6.212, 3.586, 2.193], [3.106, 3.586, 2.193], [-3.106, 3.586, 2.193], [-1.553, 6.276, 2.193], [-1.553, 0.897, 2.193], [0.0, 3.586, 2.193], [1.553, 6.276, 2.193], [-4.659, 2.69, 2.781], [-3.106, 5.38, 2.781], [-1.553, 2.69, 2.781], [0.0, 5.38, 2.781], [0.0, 0.0, 2.781], [1.553, 2.69, 2.781], [3.106, 5.38, 2.781], [-4.658, 2.686, 4.677], [-3.107, 5.378, 4.677], [-1.555, 2.687, 4.678], [0.002, 5.38, 4.679], [0.001, -0.001, 4.676], [1.551, 2.69, 4.687], [3.107, 5.376, 4.681], [-6.209, 3.581, 5.267], [3.109, 3.585, 5.275], [-3.108, 3.585, 5.271], [-1.553, 6.275, 5.265], [-1.551, 0.892, 5.272], [-0.01, 3.589, 5.271], [1.556, 6.275, 5.277], [-1.545, 6.274, 7.157], [-6.205, 3.579, 7.164], [-0.025, 3.596, 7.171], [-1.557, 0.876, 7.171], [3.106, 3.587, 7.179], [-3.109, 3.583, 7.167], [1.569, 6.276, 7.183], [1.531, 2.69, 7.708], [-1.542, 8.058, 7.755], [-3.091, 5.375, 7.76], [0.003, 5.395, 7.762], [-1.574, 2.669, 7.762], [3.111, 5.37, 7.779], [-4.65, 2.695, 7.778], [1.458, 2.723, 9.574], [-7.721, 2.685, 9.647], [-3.088, 5.416, 9.651], [0.04, 5.434, 9.666], [-1.587, 2.583, 9.652], [-4.651, 2.686, 9.686], [3.129, 5.339, 9.715], [-0.073, 3.609, 10.2], [3.063, 3.528, 10.212], [-6.201, 3.63, 10.268], [1.594, 6.285, 10.291], [-1.516, 0.822, 10.319], [-1.54, 6.272, 10.375], [-3.108, 3.62, 10.389], [-4.974, 4.759, 11.98], [-1.354, 4.214, 12.003], [5.662, 5.147, 12.502], [2.005, 6.473, 12.632], [-1.87, 1.959, 14.188], [3.34, 4.339, 14.146], [-5.876, 2.974, 14.266], [-0.427, 5.959, 14.321], [0.753, 3.197, 14.768], [-3.105, 4.578, 14.837], [5.779, 5.237, 16.322], [1.939, 6.578, 16.316], [-5.48, 4.058, 16.433], [-1.546, 2.754, 16.414], [3.1, 3.779, 16.544], [-0.75, 5.12, 16.651], [0.724, 3.056, 18.343], [-3.2, 4.425, 18.341], [-5.938, 2.789, 18.36], [-2.033, 1.483, 18.341], [3.048, 3.719, 20.09], [-0.733, 5.067, 20.015], [-5.471, 4.051, 20.35], [-1.566, 2.765, 20.29], [1.947, 6.585, 20.337], [5.802, 5.282, 20.348], [0.718, 3.114, 22.185], [-3.087, 4.722, 21.912], [3.427, 4.673, 22.253], [-0.388, 6.086, 22.152], [-1.974, 1.593, 22.358], [-5.756, 2.966, 22.539], [1.71, 5.721, 24.36], [-2.07, 7.592, 24.227], [2.685, 2.717, 24.708], [-0.946, 4.786, 24.034]]}}], "notes_on_the_results": {"notes": ["in cell 1 the two interfaces together hold much more N than the semiconductor's formula gives, as the search could add and remove atoms; a real contact with less N to draw on could have another barrier", "the chemical potentials given are in the middle of the range that the two crystals allow; the search could add or remove atoms at those, as if from a reservoir, and the interface energy includes what that gained; had the two crystals been their only source, with pure elements left over, the same cells would give about 3.1 J/m², or less if those elements reacted in turn"]}, "run_times": ["structure search with the learned potential PET-MAD (167 atoms): 767 s on 16 vCPUs (AMD EPYC).", "r²SCAN relaxation in our DFT code (167 atoms): 558 s on 16 vCPUs (AMD EPYC).", "r²SCAN single point in our DFT code (167 atoms): 541 s on 16 vCPUs (AMD EPYC)."]}